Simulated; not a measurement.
{"formula": "C23H28N2O5", "space_group": "C2", "property": "spin–orbit splittings at the band edges", "method": {"name": "r²SCAN with spin–orbit coupling", "program": "dft", "known_error": "In our tests on 11 semiconductors with no atom heavier than tellurium, r²SCAN's split-off energies were typically 5% under the measured ones (in Carrier and Wei, arXiv:cond-mat/0403409), while its gaps are usually too narrow, and its spin splittings have had only one test against measurement (Sakano et al., arXiv:1205.3005)."}, "notes": ["The bands, and so the gap, were made self-consistent with spin–orbit coupling, with no atom moved.", "Coordinates of k are in the reciprocal axes of the conventional cell.", "The remaining notes are on the crystal's structure and ground state.", "In a crystal of molecules, the gap in r²SCAN+rVV10 was typically 35 to 45% narrower than by G₀W₀ in our tests."], "values": {"r²SCAN_gap_without_the_coupling_eV": 3.98, "r²SCAN_gap_with_the_coupling_eV": 3.98, "valence_top_at": "zone-boundary point k = (0.5, 0.5, 0)", "conduction_bottom_at": "zone-boundary point k = (1, 0, −0.5)", "valence_spin_splitting_meV": 0, "valence_spin_splitting_coefficient_α_eV_Å": "under 0.05", "conduction_spin_splitting_meV": 0, "conduction_spin_splitting_coefficient_α_eV_Å": "under 0.05"}, "structure": {"cell": {"a": 19.354, "b": 4.746, "c": 13.66, "beta": 125.07}, "sites": [["C", "2a", 0, 0, 0], ["C", "4c", 0.0035, 0.8946, 0.2312], ["C", "4c", 0.039, 0.1976, 0.4052], ["C", "4c", 0.0559, 0.1166, 0.3226], ["C", "4c", 0.066, 0.0106, 0.8939], ["C", "4c", 0.0873, 0.4034, 0.4905], ["C", "4c", 0.1274, 0.2029, 0.8919], ["C", "4c", 0.1225, 0.2476, 0.3275], ["C", "4c", 0.1533, 0.5316, 0.4943], ["C", "4c", 0.1706, 0.4542, 0.4125], ["C", "4c", 0.2159, 0.2646, 0.8277], ["C", "4c", 0.252, 0.0885, 0.7758], ["H", "4c", 0.0121, 0.0942, 0.5974], ["H", "4c", 0.0267, 0.7606, 0.7387], ["H", "4c", 0.0331, 0.3665, 0.9558], ["H", "4c", 0.0431, 0.759, 0.218], ["H", "4c", 0.0738, 0.4636, 0.5544], ["H", "4c", 0.1019, 0.8261, 0.9468], ["H", "4c", 0.1368, 0.1857, 0.2644], ["H", "4c", 0.1912, 0.6915, 0.5607], ["H", "4c", 0.1826, 0.4513, 0.7739], ["H", "4c", 0.2025, 0.0217, 0.685], ["H", "4c", 0.2221, 0.5562, 0.4158], ["H", "4c", 0.2019, 0.713, 0.2276], ["H", "4c", 0.2155, 0.4049, 0.1679], ["H", "4c", 0.236, 0.8325, 0.0814], ["O", "2a", 0, 0.7374, 0], ["O", "4c", 0.1498, 0.4306, 0.9408], ["O", "4c", 0.1555, 0.0913, 0.8313], ["N", "4c", 0.0335, 0.1526, 0.9526]], "relaxed_in": "r²SCAN+rVV10", "starting_structure": "a measured one from the Crystallography Open Database"}, "ground_state": {"method": "r²SCAN+rVV10", "program": "dft", "energy_above_hull_meV_per_atom": 148, "magnetic_order": "none"}, "notes_on_the_results": {"notes": ["Without the coupling, neither edge is a threefold level that lies clear of the other bands, so no split-off energy is given.", "Spins at the valence edge: the band's two branches lie within 1 meV of each other. Near the zone-boundary point k = (0.5, 0.5, 0) they have no splitting that is linear in k, or one with a coefficient under 0.05 eV Å.", "Spins at the conduction edge: the band's two branches lie within 1 meV of each other. Near the zone-boundary point k = (1, 0, −0.5) they have no splitting that is linear in k, or one with a coefficient under 0.05 eV Å.", "The remaining notes are on the crystal's structure and ground state.", "Its volume ends 9% smaller than in the measured structure from which it began. The calculation leaves out thermal and zero-point expansion."]}, "run_times": {"this_property": ["r²SCAN single point, 2 runs (58 atoms): 8 s (20 k-points) and 24 s (81 k-points) on 16 vCPUs.", "r²SCAN single point with band energies, 2 runs (58 atoms, 20 k-points): 14 s (bands at 21 k-points) and 33 s (bands at 63 k-points) on 16 vCPUs.", "r²SCAN+SOC single point with band energies (58 atoms, 20 k-points, with a search for the band edges over many further k-points): 91 s on 16 vCPUs (AMD EPYC).", "Together these used 45 vCPU-minutes."]}}